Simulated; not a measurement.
{"formula": "CaAlAsO", "space_group": "P6_3mc", "property": "piezoelectric response", "method": {"name": "r²SCAN, from the Berry phases and stresses of strained cells, the Born charges and the vibrations at Γ, at 0 K", "program": "dft", "known_error": "In our tests of r²SCAN on three crystals like wurtzite, d₃₃ was 2 to 20% from the measured one, and a soft crystal's coefficients, or those whose electrons' and atoms' parts largely cancel, can be much further off."}, "notes": ["The coefficients are the independent ones of one domain, in Voigt's notation, with x along a and y in the plane of a and b. e is for a held strain, and d for a free crystal. Both change sign in the inverted crystal.", "The remaining notes are on the crystal's structure and ground state.", "The gap in r²SCAN is typically 20 to 30% too narrow, by our tests."], "values": {"largest_longitudinal_e_C_per_m2": 0.5, "largest_longitudinal_d_pC_per_N": 5.2, "largest_shear_d_pC_per_N": 10.8, "size_of_hydrostatic_d_pC_per_N": 1.9, "largest_longitudinal_g_mV_m_per_N": 51.7, "largest_thickness_coupling_k2_percent": 1.7, "largest_shear_thickness_coupling_k2_percent": 4.6, "largest_clamped_film_e31f_C_per_m2": 0.59, "largest_harvesting_figure_GPa": 3.7, "e_C_per_m2": {"e15": 0.47, "e31": 0.48, "e33": -0.31}, "d_pC_per_N": {"d15": 10.8, "d31": 3.5, "d33": -5.2}, "elastic_constants_GPa": {"C11": 149, "C12": 48.5, "C13": 41.0, "C33": 116, "C44": 43.7}}, "structure": {"cell": {"a": 3.898, "c": 11.277}, "sites": [["Ca", "2b", "1/3", "2/3", 0], ["Al", "2a", 0, 0, 0.2195], ["As", "2b", "1/3", "2/3", 0.3025], ["O", "2a", 0, 0, 0.0642]], "relaxed_in": "r²SCAN", "starting_structure": "a calculated one from the Alexandria database"}, "ground_state": {"method": "r²SCAN", "program": "dft", "energy_above_hull_meV_per_atom": 44, "magnetic_order": "none"}, "notes_on_the_results": {"notes": ["The longitudinal e is largest in size along any direction 58° from c, at +0.50 C/m². Of that, −0.11 comes from the electrons with the atoms held, and +0.61 from the atoms' shifts.", "A plate's most nearly longitudinal thickness vibration has a coupling k² of up to 1.7%, with the plate's normal along any direction 55° from c. Along it, the static permittivity with the cell held is 11.6, and the stiffness against stretching is 136 GPa. A shear thickness vibration's k² is up to 4.6%, with the normal along any direction normal to c. Its motion is along (x, y, z) = (0.00, 0.00, 1.00) if the normal lies along x, with an e of 0.47 C/m² in size and a stiffness at zero field of 43.7 GPa. The static permittivity along that normal is 12.0.", "In a film that its substrate holds in the plane, the transverse coefficient e₃₁,f, which is the charge on its faces for a stretch in the plane, is up to 0.59 C/m² in size, with the film's normal along c. With that normal, e₃₁,f is +0.59 C/m² for any stretch in the plane. Of the +0.59, −0.24 comes from the electrons with the atoms held, and +0.83 from the atoms' shifts, to which the vibration at 176 cm⁻¹ (63% Ca and 37% As, by kinetic energy) gives +0.53. The harvesting figure e₃₁,f²/ε is up to 3.7 GPa, with the normal along c, where the film's relative permittivity is 10.8.", "In size, the largest longitudinal d is 5.2 pC/N, along c. The largest voltage coefficient g of a plate with electrodes on its faces, which is d over the free crystal's permittivity, both along its normal, is 51.7 mV m/N, along c. The largest shear coefficient of any cut is 10.8 pC/N in size, with the field along any direction normal to c, and the shear in a plane that contains the field. The hydrostatic coefficient, which is the polarisation that an equal pressure on all sides gives, is 1.9 pC/N in size. For a field along the polar axis, in whichever sense gives the larger result, the least of the three principal strain coefficients is −3.5 pC/N."]}, "run_times": {"this_property": ["r²SCAN DFPT Γ-point phonons, permittivity and Born charges with their ground state (8 atoms, 147 k-points, 484-point k-mesh for the density and further k-points of its own for the field's response): 39 s on 16 vCPUs (AMD EPYC).", "r²SCAN single point with Berry-phase polarisation, 5 runs (8 atoms, 147 k-points): 6 to 17 s each on 4 vCPUs (AMD EPYC), summing to 56 s.", "Together these used 14 vCPU-minutes."]}}